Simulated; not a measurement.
{"property": "formation energy and charge levels of a defect in a 2D semiconductor or insulator", "host": "monolayer GaTe (GaSe type)", "formula": "GaTe", "defect": "an adatom of C", "symbol": "C_ad", "series": ["Adatoms on monolayer GaTe, with what is put in changing", "Monolayers with C as an adatom, with the host changing"], "method": "Plane-wave PAW DFT in our DFT code, on a free-standing monolayer that repeats only in its plane, with no symmetry and no vibrations. r²SCAN+rVV10 made 100 rough relaxations in a cell of 36 sites at one k-point, from different sites, remade bonds, random moves and net spins, and from the lowest neutral shapes among 120 relaxations in a learned potential. The search had no starts from the learned potential PET-MAD. In 3,051 other cases its starts gave a neutral form over 0.1 eV (4% of a typical gap) below the other first starts' in 1.0%, and such a form of another defect in 2.4%. That test covered only neutral states. r²SCAN+rVV10 relaxed the lowest few at each charge in the main cell of 144 sites at Γ, and HSE06, which has no dispersion here, relaxed the lowest few of those, and each charge's shape at the next. r²SCAN+rVV10 also tried HSE06's lowest. rev-vdW-DF2 relaxed only r²SCAN+rVV10's lowest, or failing that HSE06's. Each of these three functionals has its own lattice, which is held. Forces were brought under 0.025 eV/Å. The charges from −2 to +2 were tried. The screened hybrid is a single point on HSE06's structure. It is r²SCAN with a share of exact exchange that follows the sheet's calculated screening, from 11% at short range to 100% at long range. Spin–orbit coupling is only in the values that name it, which are single points with any moment along the normal. Each listed charge's lowest state in the main cell was tested by our DFT code's search for lower electronic states. A charged cell is corrected to a lone defect by our own form of the dielectric-slab correction (after Komsa and others, Phys. Rev. X 4, 031044), with r²SCAN+rVV10's static polarisabilities and the far atoms' potentials.", "lab_check_and_known_error": "This kind missed its lab check for levels, sites and ionisation energies, and passed it for the type of doping. The levels were measured by tunnelling in Mo and W dichalcogenides on substrates, while these sheets are free, and are themselves uncertain by 0.1 to 0.35 eV. With spin–orbit shifts added, HSE06's one-electron levels missed 21 measured depths by 0.30 eV on average (14% of the gap, against a mark of 10%), mostly by being shallower, and ordered 87% of clearly different pairs rightly. Its charge transition levels missed 12 by 0.29 eV (15%), the screened hybrid's by 0.27 (14%), and both ordered only 55% rightly. HSE06 had the measured type of doping in 24 of 26 cases, and the site, shape or spin in 10 of 14, some of them measured on thicker crystals, and two hosts' ionisation energies missed by 3% on average. Before doubtful measurements were set aside those were 25 of 29, 10 of 15 and, for three hosts, 6%. No formation energy was checked against a measurement. In r²SCAN+rVV10, and mostly in Mo and W dichalcogenides, a cell about twice as large moved formation energies and levels by 0.02 eV on average (under 1% of the mean energy or gap), though a shallow carrier's can move by 0.2. In that functional VASP repeated 49 formation energies to 0.02 eV on average (0.7% of their mean size), and 99 levels to under 0.01 eV (0.3% of the gap). In 59 cases from across this kind, a search with three times the starts found an HSE06 state that was over 0.1 eV lower (4% of a typical gap) at 10 of 195 charges, by up to 0.85 eV, though at none in a Mo or W dichalcogenide.", "definitions": "A defect counts as named while its guests stay near their sites and no other atom leaves its own by most of a bond. Other defects of the same atoms, such as swaps, weren't searched in full. Charge transition levels are thermodynamic, between the lowest shapes and spins found at each charge, and include the weakly screened energy of charging a sheet in vacuum. Of the band gaps, only the screened hybrid's and G₀W₀'s have that energy too, so a level just beyond another method's edge (a negative depth) can be inside a free sheet's gap. The screened hybrid's depths can be a few tenths of an eV too large, as its gap is mostly wider than G₀W₀'s and lacks spin–orbit coupling. A substrate or a dielectric would narrow the gap, and make donors and acceptors shallower. A carrier spreads over the cell if its mean weight on the outer half of the atoms is over 60% of that on all. A charge that is only such a carrier isn't counted, and a method that doesn't hold a charge has no value for its levels. A defect that is positive at mid-gap acts as a donor, and one that is negative as an acceptor, while a neutral one may still be a deep trap. There two charges are given where a level lies within 0.1 eV, and a neutral defect's spread carrier counts as given up. The screening length is 2π times the in-plane polarisability. One-electron levels are Kohn–Sham eigenvalues above that method's valence band, aligned by the far atoms with no charge correction. They're among the ten bands on either side of the last filled one, less those that spread over the cell. Without spin or spin–orbit coupling each holds two electrons. HSE06's solid reservoirs have r²SCAN+rVV10's cells, which are scaled to its own minimum unless they hold layers, chains or molecules. In a limit that is rich in one of the host's elements, the monolayer sets the other's, and no further compound is considered. A method in which the monolayer is unstable against its elements has no such limits. Heights count from the bent sheet, and nearest atoms are in Å from the defect's middle, with z along the normal. Moments are Hirshfeld's. A small v is a vacancy.", "notes": ["In HSE06 and r²SCAN+rVV10 neutral C_ad is metastable, since the same atoms are lower as another defect, which is described at the end. No barrier between them was calculated, and no other neutral value is of that form.", "At the charge +2 the atoms ended in HSE06 as another defect than when neutral, or didn't settle, so the levels and the stable charges leave it out.", "At the charge +1 the atoms ended in HSE06 as another defect than when neutral, or didn't settle, so the levels and the stable charges leave it out.", "In HSE06 the level to the charge -2 lies well inside the conduction band, and isn't listed."], "host_values": {"lattice_constants_Å": {"HSE06": [4.091], "r²SCAN+rVV10": [4.064], "rev-vdW-DF2": [4.107]}, "bonds_in_HSE06_Å": {"Ga–Ga": [2.45], "Ga–Te": [2.67]}, "band_gap_eV": {"HSE06": 2.17, "screened hybrid": 2.83, "r²SCAN+rVV10": 1.85, "rev-vdW-DF2": 1.45, "r²SCAN+rVV10 with spin–orbit coupling": 1.71, "G₀W₀ from r²SCAN, on HSE06's structure": 2.87}, "valence_band_from_the_vacuum_eV": {"HSE06": -5.73, "screened hybrid": -6.09, "r²SCAN+rVV10": -5.54, "rev-vdW-DF2": -5.5, "r²SCAN+rVV10 with spin–orbit coupling": -5.41}, "static_screening_length_in_r²SCAN+rVV10_Å": 44.5, "carriers_trapped_by_the_perfect_sheet": {"about": "In the same cells and methods, the sheet with no defect was searched for a pair of holes or of electrons that traps itself, from joined atoms and broken bonds, and in HSE06 for a single carrier, from a few distortions. A positive depth means that they are lower trapped than in the band, and a negative one that the state is metastable. No barrier to trapping was calculated, and none of this was checked against a measurement.", "states": [{"carriers": "a hole", "structure_in_HSE06": "No bond is made or broken. The largest moment is 0.07 μB, on Te.", "transition": "(+1/0)", "above_the_valence_band_eV": {"HSE06": -0.29, "screened hybrid": 0.07}}]}, "formation_energy_eV_per_formula_unit": {"HSE06": -0.93, "r²SCAN+rVV10": -0.72, "rev-vdW-DF2": -0.58}}, "formation_energy_when_neutral_eV": {"caution": "Some of these results are doubtful; see the notes after them.", "from graphite": {"HSE06": 5.53, "r²SCAN+rVV10": 5.43, "rev-vdW-DF2": 5.04}, "notes_on_the_results": {"caution": ["At the charge 0 the same atoms were 1.7 eV lower as another defect, in HSE06, which isn't counted."]}}, "energy_released_as_the_free_neutral_atom_joins_the_sheet_eV": {"HSE06": 2.16, "r²SCAN+rVV10": 2.28, "rev-vdW-DF2": 2.77}, "charge_with_the_Fermi_level_at_mid_gap": {}, "charges_stable_within_the_gap": {"HSE06": [0, -1], "screened hybrid": [0, -1]}, "charge_transition_levels": [{"transition": "(0/-1)", "caution": "Some of these results are doubtful; see the notes after them.", "from_the_vacuum_eV": {"HSE06": -3.98, "screened hybrid": -4.16, "r²SCAN+rVV10": -4.05, "rev-vdW-DF2": -4.02, "r²SCAN+rVV10 with spin–orbit coupling": -4.05}, "above_the_valence_band_eV": {"HSE06": 1.75, "screened hybrid": 1.93, "r²SCAN+rVV10": 1.48, "rev-vdW-DF2": 1.48, "r²SCAN+rVV10 with spin–orbit coupling": 1.36}, "below_the_conduction_band_eV": {"HSE06": 0.43, "screened hybrid": 0.91, "r²SCAN+rVV10": 0.36, "rev-vdW-DF2": -0.03, "r²SCAN+rVV10 with spin–orbit coupling": 0.35}, "notes_on_the_results": {"caution": ["At the charge 0 the same atoms were 1.7 eV lower as another defect, in HSE06, which isn't counted. At the charge -1 the same atoms were 1.8 eV lower as another defect, in HSE06, which isn't counted."]}}], "agreement_of_the_methods": "HSE06, r²SCAN+rVV10 and rev-vdW-DF2 agree on the sign of the formation energy from the elements, and span 0.49 eV, or 9% of the largest. From the vacuum, the 4 functionals' (0/-1) levels span 0.18 eV, or 8% of HSE06's gap.", "states": [{"charge": 0, "method": "HSE06", "net_spin_μB": 0, "structure": "One C lies 0.15 Å beyond the sheet's outer plane of atoms, in a hollow, with 1 Ga at 1.90 Å and 2 Te at 2.12 Å. Of the host's atoms, these have drawn apart: Ga–Te from 2.67 to 3.25 Å and Ga–Te from 2.67 to 3.26 Å.", "Bader_charges_e": ["C -1.19"], "one_electron_levels_in_the_gap_eV": {"HSE06": ["0.70: filled, 40% on C, 33% on Te, 27% on Ga"], "r²SCAN+rVV10 with spin–orbit coupling": ["0.52 (×2): filled"]}, "nearest_atoms": ["C 0.00 0.00 2.64", "Ga -0.84 -0.49 1.00", "Te -0.15 2.11 2.85", "Te 1.75 -1.18 2.84", "Te -2.79 -1.62 2.39", "Ga 3.67 -0.24 1.26", "Ga 1.63 3.30 1.26", "Ga -2.34 3.07 1.36", "Ga 1.49 -3.56 1.35", "Ga -0.59 -0.34 -1.43"]}, {"charge": -1, "method": "HSE06", "net_spin_μB": 1, "structure": "One C lies 0.66 Å beyond the sheet's outer plane of atoms, bridging two atoms, with 1 Ga at 1.94 Å and 1 Te at 2.06 Å. Of the host's atoms, these have drawn apart: Ga–Te from 2.67 to 3.38 Å. The sheet bends by 0.2 Å across the cell.", "largest_moments_μB": ["C 0.64", "Te 0.06"], "Bader_charges_e": ["C -0.94"], "one_electron_levels_in_the_gap_eV": {"HSE06": ["0.01: up, filled, 63% on Te, 37% on Ga", "0.05: up, filled, 64% on Te, 35% on Ga", "0.58: up, filled, 42% on C, 29% on Te, 28% on Ga", "0.76: up, filled, 49% on C, 29% on Te, 22% on Ga", "0.02: down, filled, 63% on Te, 37% on Ga", "0.06: down, filled, 64% on Te, 35% on Ga", "0.88: down, filled, 45% on C, 28% on Ga, 26% on Te"], "r²SCAN+rVV10 with spin–orbit coupling": ["0.05 (×2): filled", "0.51: filled", "0.71: filled", "0.77: filled"]}, "charge_correction_eV": 0.68, "nearest_atoms": ["C 0.00 0.00 3.29", "Ga -0.87 0.52 1.64", "Te 1.78 -1.01 3.06", "Te -3.12 -0.65 2.62", "Te -0.98 3.05 2.62", "Ga 1.32 -3.04 1.39", "Ga 3.30 0.40 1.39"]}], "lowest_neutral_shapes_of_the_search": [{"method": "r²SCAN+rVV10, roughly, in the small cell", "above_the_lowest_eV": 0.0, "net_spin_μB": 0, "structure": "One C lies 0.19 Å beyond the sheet's outer plane of atoms, bridging two atoms, with 1 Ga at 1.91 Å and 2 Te at 2.14 and 2.29 Å. Of the host's atoms, these have drawn apart: Ga–Te from 2.66 to 3.46 Å."}, {"method": "r²SCAN+rVV10, roughly, in the small cell", "above_the_lowest_eV": 0.03, "net_spin_μB": 0, "structure": "One C lies 0.04 Å beyond the sheet's outer plane of atoms, bridging two atoms, with 1 Ga at 1.97 Å and 1 Te at 2.06 Å. Of the host's atoms, these have drawn apart: Ga–Te from 2.66 to 3.47 Å."}], "the_same_neutral_atoms_as_another_defect": {"lower_by_eV": {"HSE06": 1.71, "r²SCAN+rVV10": 1.68}, "method": "HSE06", "net_spin_μB": 0, "structure": "One Ga lies 0.27 Å inwards and 1.32 Å sideways from a site of Ga, with 1 C at 2.11 Å, 1 Ga at 2.45 Å and 2 Te at 2.70 and 2.75 Å. From it, that site's other neighbours are 1 Te at 3.94 Å. One C lies 0.68 Å from the sheet's middle plane, in a hollow, with 3 Ga at 1.95, 1.98 and 2.11 Å and 1 Te at 2.19 Å. Of the host's atoms, these have drawn apart: Ga–Ga from 2.45 to 3.33 Å. The sheet bends by 0.2 Å across the cell."}, "run_times": ["r²SCAN+rVV10 single point in our DFT code (36 atoms): 15 s on 4 vCPUs (AMD EPYC).", "r²SCAN+rVV10 rough relaxations of the search, up to eight in turn, in our DFT code, 21 runs (37 atoms): 53 to 1,312 s each on 4 vCPUs (AMD EPYC 9755).", "relaxations with a learned potential, and not DFT (37 atoms): 7 s on one shared H100.", "r²SCAN+rVV10 single point in our DFT code, 6 runs (144 to 145 atoms): 76 to 445 s each on 16 vCPUs (AMD EPYC, AMD EPYC 9755, Intel Xeon Platinum 8488C).", "r²SCAN+rVV10 relaxation in our DFT code, 9 runs (145 atoms): 264 to 795 s each on 16 vCPUs (AMD EPYC 9755, Intel Xeon 6975P-C).", "r²SCAN+rVV10 relaxation in our DFT code, in which at least one calculation stopped for want of memory, 3 runs (145 atoms): 545 to 841 s each on 16 vCPUs (AMD EPYC 9755, Intel Xeon 6975P-C).", "r²SCAN+rVV10 relaxation in our DFT code, 3 runs (145 atoms): 16 to 27 s each on one H100.", "HSE06 single point in our DFT code (144 atoms): 19 s on one H200.", "HSE06 relaxation in our DFT code, 17 runs (145 atoms): 16 to 106 s each on one H100.", "r²SCAN+rVV10 search for a lower electronic state in our DFT code, in which at least one calculation stopped for want of memory, 3 runs (145 atoms): 410 to 611 s each on 16 vCPUs (AMD EPYC 9755, Intel Xeon 6975P-C).", "r²SCAN+rVV10 search for a lower electronic state in our DFT code, 3 runs (145 atoms): 18 to 52 s each on one H100.", "HSE06 search for a lower electronic state in our DFT code, 6 runs (145 atoms): 48 to 128 s each on one H100.", "r²SCAN+rVV10 search for a lower electronic state in our DFT code, 2 runs (145 atoms): 951 to 1,141 s each on 16 vCPUs (AMD EPYC 9755).", "screened hybrid single point in our DFT code (144 atoms): 62 s on one H200.", "screened hybrid single point with a search for a lower electronic state in our DFT code, 4 runs (145 atoms): 98 to 191 s each on one H100.", "rev-vdW-DF2 single point in our DFT code (144 atoms): 58 s on 16 vCPUs (AMD EPYC).", "rev-vdW-DF2 relaxation with a search for a lower electronic state in our DFT code, 4 runs (145 atoms): 278 to 846 s each on 16 vCPUs (AMD EPYC 9755).", "r²SCAN+rVV10 spin–orbit single point in our DFT code (144 atoms): 23 s on one H200.", "r²SCAN+rVV10 spin–orbit single point with a search for a lower electronic state in our DFT code, 4 runs (145 atoms): 20 to 63 s each on one H100."]}